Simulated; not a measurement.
{"formula": "Tl3Cd2SbO6", "space_group": "C2/m", "property": "Mössbauer parameters", "of": {"nucleus": "121Sb"}, "method": {"name": "r²SCAN", "program": "dft", "known_error": "In our tests its isomer shifts missed 16 measured ones by 0.5 mm/s on average, and its quadrupole couplings missed 83 measured ones of various elements, three of them Sb's, by 10% in the median."}, "notes": ["The parameters are for atoms at rest. Velocities are for the γ ray of 37.13 keV. The coupling is eQVzz, for the ground level's tabulated quadrupole moment Q of −543 mb (Stone, IAEA, INDC(NDS)-0833, 2021).", "The isomer shift is against InSb, from the density at the nucleus by a straight line that is fitted to the measured shifts of 16 sites. In our tests that line put InSb itself at +0.47 mm/s, and not at zero. How well it ranks similar crystals hasn't been tested.", "Spin–orbit coupling is left out, which can move the gradients at and beside Tl and Sb. In our tests it moved some heavy elements' by next to nothing, and Bi's in Bi₂Se₃ by over half.", "The remaining notes are on the crystal's structure and ground state.", "The gap of an oxide of Zn, Cd, In or tetravalent Sn in r²SCAN is often half the real one.", "With spin–orbit coupling a gap in r²SCAN is usually too narrow, so it needn't be nearer the real one than the gap without."], "structure": {"cell": {"a": 5.819, "b": 10.154, "c": 6.602, "beta": 105.36}, "sites": [["Tl", "2a", 0, 0, 0], ["Tl", "4g", 0, 0.3296, 0], ["Cd", "4h", 0, 0.1666, 0.5], ["Sb", "2d", 0, 0.5, 0.5], ["O", "4i", 0.2771, 0, 0.6925], ["O", "8j", 0.2048, 0.3568, 0.6661]], "relaxed_in": "r²SCAN", "starting_structure": "a calculated one from the Alexandria database"}, "values": {"sites": {"Sb": {"isomer_shift_mm_per_s": 7.14, "quadrupole_coupling_mm_per_s": -2.01, "Vzz_1e21_V_per_m2": 4.57, "asymmetry": 0.54, "Vzz_axis": "at 76° to its shortest bond (to O)"}}}, "ground_state": {"method": "r²SCAN", "program": "dft", "energy_above_hull_meV_per_atom": 40, "magnetic_order": "none"}, "notes_on_the_results": {"notes": ["By Löwdin's projections, Sb's valence shell holds 1.04 s and 1.84 p electrons, of which the p orbital along the axis of Vzz holds 0.61 electrons, and the two across it 0.62 each on average. These counts move charge from anions to cations, so they compare only between sites with like neighbours, and to about 0.03 electron. In our tests an imbalance of under 0.2 electron followed the gradient poorly. In a few test crystals an s electron was worth about −19 mm/s of shift, and a p electron +1."]}, "run_times": {"this_property": ["r²SCAN single point with electric field gradients (12 atoms, 245 k-points): 28 s on 4 vCPUs (Intel Xeon).", "r²SCAN single point (12 atoms, 245 k-points): 44 s on 4 vCPUs (Intel Xeon).", "Together these used 4.8 vCPU-minutes."]}}